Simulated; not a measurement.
{"formula": "CsSrScF6", "space_group": "Imma", "property": "spin–orbit splittings at the band edges", "method": {"name": "r²SCAN with spin–orbit coupling", "program": "dft", "known_error": "In our tests on 11 semiconductors with no atom heavier than tellurium, r²SCAN's split-off energies were typically 5% under the measured ones (in Carrier and Wei, arXiv:cond-mat/0403409), while its gaps are usually too narrow, and its spin splittings have had only one test against measurement (Sakano et al., arXiv:1205.3005)."}, "notes": ["The bands, and so the gap, were made self-consistent with spin–orbit coupling, with no atom moved.", "The crystal has an inversion, which with time reversal keeps every level twofold, so no band's spins are split.", "Coordinates of k are in the reciprocal axes of the conventional cell.", "The remaining notes are on the crystal's structure and ground state.", "The gap of a halide in r²SCAN is typically 25 to 35% too narrow, by our tests."], "values": {"r²SCAN_gap_without_the_coupling_eV": 6.94, "r²SCAN_gap_with_the_coupling_eV": 6.94, "valence_top_at": "zone-boundary point k = (0, 0, 1)", "conduction_bottom_at": "Γ", "valence_spin_splitting_meV": 0, "valence_spin_splitting_coefficient_α_eV_Å": 0, "conduction_spin_splitting_meV": 0, "conduction_spin_splitting_coefficient_α_eV_Å": 0}, "structure": {"cell": {"a": 7.801, "b": 8.119, "c": 10.629}, "sites": [["Cs", "4e", 0, 0.25, 0.6011], ["Sr", "4a", 0, 0, 0], ["Sc", "4c", 0.25, 0.25, 0.25], ["F", "4e", 0, 0.25, 0.194], ["F", "4e", 0, 0.25, 0.8877], ["F", "16j", 0.2277, 0.0766, 0.3818]], "relaxed_in": "r²SCAN", "starting_structure": "a calculated one from the Alexandria database"}, "ground_state": {"method": "r²SCAN", "program": "dft", "energy_above_hull_meV_per_atom": 51, "magnetic_order": "none"}, "notes_on_the_results": {"notes": ["Without the coupling, the conduction edge at Γ has three levels within 181 meV. With it, the second pair of levels there lies 95 meV higher than the first, and the third 181 meV higher. The closest fit to one threefold level has a split-off energy of 8.6 meV. That doesn't count as a value, since unrelated levels can fit so small an energy by chance.", "Without the coupling, the valence edge isn't a threefold level that lies clear of the other bands, so it gets no split-off energy."]}, "run_times": {"this_property": ["r²SCAN+SOC single point with band energies (18 atoms, 3×3×3 k-mesh, with a search for the band edges over many further k-points): 21 s on 16 vCPUs (Intel Xeon)."]}}